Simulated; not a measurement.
{"formula": "V3Te2Se4", "space_group": "P3m1", "property": "band gap", "method": {"name": "HSE06, without phonons or spin–orbit coupling", "program": "dft", "known_error": "In our tests HSE06 left no gap in two magnets that are measured to have one of about 1 eV or more."}, "notes": ["The calculation keeps the crystal's symmetry, so it could miss a gap that needs orbitals or charges to order, or atoms to pair.", "The remaining notes are on the crystal's structure and ground state.", "Without a U, r²SCAN+rVV10 can turn an insulating sulfide or selenide with moments into a metal, as r²SCAN did GaV₄S₈ in our tests, though most such metals had no gap in HSE06 either.", "r²SCAN+rVV10 can give a metal moments that are too large, or that the real one lacks, and can choose the wrong order."], "caution": "The crystal's structure or ground state is in some doubt; see the notes after the results.", "values": {"band_gap_eV": 0.0}, "structure": {"cell": {"a": 3.421, "c": 20.361}, "sites": [["V", "1a", 0, 0, 0], ["V", "1a", 0, 0, 0.3587], ["V", "1b", "1/3", "2/3", 0.6696], ["Te", "1b", "1/3", "2/3", 0.0882], ["Te", "1b", "1/3", "2/3", 0.9118], ["Se", "1a", 0, 0, 0.593], ["Se", "1a", 0, 0, 0.7462], ["Se", "1b", "1/3", "2/3", 0.282], ["Se", "1b", "1/3", "2/3", 0.4353]], "relaxed_in": "r²SCAN+rVV10", "starting_structure": "a calculated one from the Alexandria database"}, "ground_state": {"method": "r²SCAN+rVV10", "program": "dft", "energy_above_hull_meV_per_atom": 154, "band_gap_eV": 0.0, "band_gap_with_spin_orbit_eV": 0.0, "magnetic_order": "antiferromagnetic", "kind_of_order_is_decided_in_this_method": false}, "notes_on_the_results": {"notes": ["The valence and conduction bands overlap, by at least 0.50 eV.", "The remaining notes are on the crystal's structure and ground state.", "The magnetic order is undecided, since the lowest states are too close to rank with confidence."]}, "run_times": {"this_property": ["HSE06 single point with band energies (18 atoms, 64 k-points, bands at 7 k-points, spin-polarised): 4.0 min on 32 vCPUs (Intel Xeon).", "PBEsol+U single point, 3 runs (18 atoms, 25 k-points, spin-polarised): 26 s to 1.9 min each on 4 vCPUs, summing to 4.2 min.", "PBEsol+U single point, 2 runs (18 atoms, 25 k-points, spin-polarised): 2.7 min each on 16 vCPUs (Intel Xeon).", "PBEsol+U search for the lowest filling of the orbitals (18 atoms, 25 k-points, spin-polarised, light settings): 8.4 min on 16 vCPUs (Intel Xeon).", "PBEsol+U single point (18 atoms, 25 k-points, spin-polarised): 22 s on 4 vCPUs (Intel Xeon).", "HSE06 single point (18 atoms, 64 k-points, spin-polarised): 3.1 min on 16 vCPUs (Intel Xeon).", "Together these used 6.9 vCPU-hours."]}}